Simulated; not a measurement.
{"formula": "CoTa3S6", "space_group": "P6_322", "property": "orbital make-up of the electronic states", "method": {"name": "r²SCAN, with Löwdin's projections of the states", "program": "our DFT code", "known_error": "In our tests on 61 crystals, our DFT code and VASP agreed within 0.05 eV on a centre and 1 point on a share nine times in ten, but another choice of orbitals often changes a share by 10 to 60% of itself, and typically moves a centre by 0.1 eV, or by 0.3 for an early metal's d and 0.7 for a metal's p."}, "notes": ["Our DFT code projects the states on free atoms' orbitals, made orthogonal by Löwdin's method, and our own script averages over energy, so counts and shares are approximate.", "A shell's centre is the mean energy of the middle 80% of its filled states, over all its element's atoms, and its marks are the means around their 10% and 90% points. Its count includes its share of the bonds, so a formally empty shell has one too.", "Energies are from the Fermi level, and states are counted down to −12 eV, or −17 for Ta 5d and S 3p. A shell may have gaps between its marks, so its centre is a mean and needn't be a level. Weight in a distant band can pull a mark far out, and the centre too.", "Densities of states are of both spins, and are converged to about 5%, except beside narrow peaks and in dips. Those at the Fermi level are averaged over about 0.1 eV, so beside a steep edge they take in its tail.", "The rest of the states lies in shells that aren't named, such as most elements' outer s, or in no orbital, as between the atoms. Most metals' empty p shells aren't projected on, so their neighbours' counts and shares take in part of that weight.", "These states are calculated without spin–orbit coupling, which would split Ta 5d.", "The remaining notes are on the crystal's structure and ground state.", "Without a U, r²SCAN can turn an insulating sulfide or selenide with moments into a metal, as r²SCAN did GaV₄S₈ in our tests, though most such metals had no gap in HSE06 either.", "r²SCAN can give a metal moments that are too large, or that the real one lacks, and can choose the wrong order."], "caution": "The crystal's structure or ground state is in some doubt; see the notes after the results.", "structure": {"cell": {"a": 5.771, "c": 12.031}, "sites": [["Co", "2c", "1/3", "2/3", 0.25], ["Ta", "2a", 0, 0, 0], ["Ta", "4f", "1/3", "2/3", 0.5016], ["S", "12i", 0.0004, 0.3326, 0.1294]], "relaxed_in": "r²SCAN", "starting_structure": "a calculated one from the Materials Project"}, "values": {"filled_shells": {"Co 3d": {"electrons_per_atom": 7.6, "centre_eV": -2.36, "lower_mark_eV": -5.0, "upper_mark_eV": -0.8}, "Ta 5d": {"electrons_per_atom": 4.0, "centre_eV": null, "lower_mark_eV": null, "upper_mark_eV": -0.4}, "S 3p": {"electrons_per_atom": 4.5, "centre_eV": -4.13, "lower_mark_eV": -6.4, "upper_mark_eV": -1.9}}, "states_at_the_fermi_level_per_eV_per_atom": 0.32, "mean_states_per_eV_per_atom_in_ranges_from_the_fermi_level": {"−1.5 to 0 eV": 0.54, "−0.3 to 0 eV": 0.41, "0 to 0.3 eV": 0.25, "0 to 1.5 eV": 0.17}, "shares_at_the_fermi_level_percent": {"Ta 5d": 62, "S 3p": 21, "Co 3d": 12, "the rest": 6}, "states_at_the_fermi_level_per_eV_per_atom_of_its_element": {"Co 3d": 0.38, "Ta 5d": 0.65, "S 3p": 0.11}}, "ground_state": {"method": "r²SCAN", "program": "our DFT code", "energy_above_hull_meV_per_atom": 0, "magnetic_order": "antiferromagnetic", "kind_of_order_is_decided_in_this_method": false}, "notes_on_the_results": {"notes": ["Part of Ta 5d lies far down, among the s bands, which pull its lower mark down to −9.9 eV, and can pull its centre too, which comes out at −3.41 eV, so neither is given as a value.", "Within 1.5 eV of the Fermi level the density of states, per eV and atom and averaged over about 0.1 eV, is highest (1.01) at −1.05 eV. It stays above half of that from −1.18 to −0.83 eV. Within 1.5 eV of the Fermi level it is lowest (0.036) at +1.15 eV.", "The remaining notes are on the crystal's structure and ground state.", "The magnetic order is undecided, since the lowest states are too close to rank with confidence.", "In its magnetic order, a distortion shifts atoms by up to 0.01 Å, which is averaged out in the structure that is given."]}, "run_times": {"this_property": ["Our DFT code, r²SCAN single point with density of states (40 atoms, 72 k-points, 504-point k-mesh for the density of states, spin-polarised): 36 min on 16 vCPUs (Intel Xeon)."]}}